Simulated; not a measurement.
{"formula": "Sc8CoAg2", "space_group": "C2/m", "property": "plasma frequency and Fermi velocity", "method": {"name": "r²SCAN", "program": "The DFT code and BoltzTraP2 26.3.1", "known_error": "In our tests on 28 metals, its plasma frequencies missed the measured ones by 13% in the median and were mostly too high, most of all in the magnets Fe and FeSn, at 1.7 and 2.6 times the measured."}, "notes": ["BoltzTraP2 interpolated the bands from 684 irreducible k-points. The sums over the Fermi surface are at 300 K, without spin–orbit coupling. The plasma frequency is Drude's, unscreened. All electrons are taken to have one mean free path λ, which isn't calculated. Correlations that make electrons heavier are left out.", "These are the figures of the magnetic order that is given, and can change much with that order.", "The remaining notes are on the crystal's structure and ground state.", "r²SCAN puts the magnetic metals Cr, Fe and Co too low in energy beside many of their compounds, so one that has been made can seem unstable, most of all where that element is among its competing phases.", "r²SCAN can give a metal moments that are too large, or that the real one lacks, and can choose the wrong order."], "caution": "The crystal's structure or ground state is in some doubt; see the notes after the results.", "structure": {"cell": {"a": 15.973, "b": 4.872, "c": 6.363, "beta": 109.09}, "sites": [["Sc", "4i", 0.0934, 0, 0.4301], ["Sc", "4i", 0.1585, 0, 0.9606], ["Sc", "4i", 0.3037, 0, 0.7091], ["Sc", "4i", 0.4748, 0, 0.2078], ["Co", "2a", 0, 0, 0], ["Ag", "4i", 0.3174, 0, 0.2961]], "relaxed_in": "r²SCAN", "starting_structure": "a calculated one from the Alexandria database"}, "values": {"plasma_frequency_eV": 1.34, "rms_fermi_velocity_1e5_m_per_s": 1.56, "resistivity_times_mean_free_path_1e-16_ohm_m2": 47.5, "lowest_plasma_frequency_eV": 1.13, "highest_plasma_frequency_eV": 1.44, "resistivity_times_mean_free_path_along_best_axis_1e-16_ohm_m2": 41.7, "resistivity_times_mean_free_path_along_worst_axis_1e-16_ohm_m2": 59.5, "spin_polarisation_of_current_percent": 47}, "ground_state": {"method": "r²SCAN", "program": "dft", "energy_above_hull_meV_per_atom": 17, "magnetic_order": "ferromagnetic", "kind_of_order_is_decided_in_this_method": false}, "notes_on_the_results": {"notes": ["The plasma frequency is 1.44 eV at 3° from [10−1], 1.42 along b and 1.13 at 22° from the normal to the ab plane, with a root mean square of 1.34.", "The resistivity times λ is 41.7 × 10⁻¹⁶ Ω m² at 14° from a, 44.7 along b and 59.5 at 14° from the normal to the ab plane, with a harmonic mean of 47.5.", "The mean plasma frequency is 1.15 eV for the majority spin and 0.68 eV for the minority spin, which add in squares. In these sums the two spins have 0.51 and 0.09 states per eV and atom, with root-mean-square velocities of 1.45 and 2.08 × 10⁵ m/s. With one relaxation time, the current's spin polarisation is 47%, in favour of the majority spin.", "The remaining notes are on the crystal's structure and ground state.", "The magnetic order is undecided, since the lowest states are too close to rank with confidence."]}, "run_times": {"this_property": ["r²SCAN single point with band energies, 6 runs (11 atoms, 480 k-points, spin-polarised): from 33 s (bands at 342 k-points) to 91 s (bands at 320 k-points) on 16 vCPUs, summing to 6.9 min.", "BoltzTraP2, band interpolation and Boltzmann transport, 3 runs (11 atoms, 16 bands): from 4 s (94 irreducible k-points) to 6 s (684 irreducible k-points) on 4 vCPUs (Intel Xeon), summing to 14 s.", "Together these used 1.8 vCPU-hours."]}}